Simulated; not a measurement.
{"formula": "DyUSe4", "space_group": "C2/m", "property": "magnetic ground state among collinear orders", "method": {"name": "r²SCAN+rVV10", "program": "our DFT code", "known_error": "On compounds of Ce, Yb and the actinides in our tests, it told rightly whether a magnet has a net moment or is an antiferromagnet in 29 of 41, and gave moments to 30 of 43 that have no magnetic order. Its competing phases and elements may have used any of our builds. Put on one zero, their energies agreed within 0.13 meV per atom in nine of ten, but about one magnetic run in fifty ended in another state."}, "notes": ["The moments are spins alone, and a site's is that within a sphere whose radius is about 0.4 of its atom's shortest bond.", "A label such as Se2 counts that element's sites, in the structure's order.", "The values with spin–orbit coupling rest on a further run, with no atom moved and the spins started along c. All the others leave it out. That run, and the one without it on the same k-points, are VASP's in r²SCAN, since our DFT code can't add it with our PAW files that hold 4f electrons in the core. VASP's hold them there too. A small change in an actinide's spin doesn't show that the coupling matters little.", "Dy is calculated as trivalent, with its 4f electrons held in the core, so their moment and levels are left out. Its PAW file is pslibrary's, regenerated with an added f projector that was set by agreement with VASP.", "A partly filled 5f shell has several states in r²SCAN, and a calculation can end in one that is up to 0.1 eV per atom above the lowest, with another gap and another ranking of the magnetic orders.", "The moments on uranium are the spins alone, without the orbital moment, which opposes the spin and is usually as large or larger. The real moments on uranium, and their order, may be quite different, or they may vanish.", "r²SCAN puts the filled 5f levels of uranium too high and the empty ones too low, so the real gap may be much wider than r²SCAN's.", "With spin–orbit coupling a gap in r²SCAN+rVV10 is usually too narrow, so it needn't be nearer the real one than the gap without.", "The ground state's values with spin–orbit coupling are our DFT code's without it, plus the changes that VASP finds in r²SCAN, since our DFT code can't add it with our PAW files that hold 4f electrons in the core."], "caution": "Some of these results are doubtful; see the notes after them.", "values": {"magnetic_order_without_4f_moments": "antiferromagnetic", "kind_of_order_is_decided_in_this_method": true, "net_moment_without_4f_moments_μB_per_formula_unit": 0.0, "site_moments_without_4f_moments_μB": {"U": [1.36, -1.36], "Se2": [0.06, -0.06]}, "with_spin_orbit": {"sizes_of_spin_moments_without_4f_moments_μB": {"U": 1.28}}, "without_it_on_the_same_k_points": {"sizes_of_spin_moments_without_4f_moments_μB": {"U": 1.36}}, "list_of_orders": [{"order": "the ground state's order (spins opposed in all of the U–U pairs at 4.14 Å, half at 6.58 Å and none at 7.03 Å)", "energy_meV_per_magnetic_atom": -12.6}, {"order": "spins opposed in all of the U–U pairs at 4.14 Å, half at 6.58 Å and all at 7.03 Å", "energy_meV_per_magnetic_atom": -7.8}, {"order": "spins opposed in none of the U–U pairs at 4.14 Å, none at 6.58 Å and all at 7.03 Å", "energy_meV_per_magnetic_atom": -3.7}, {"order": "spins opposed in none of the U–U pairs at 4.14 Å, all at 6.58 Å and all at 7.03 Å", "energy_meV_per_magnetic_atom": -2.9}, {"order": "parallel spins", "energy_meV_per_magnetic_atom": 0}]}, "structure": {"cell": {"a": 12.496, "b": 4.144, "c": 7.032, "beta": 101.15}, "sites": [["Dy", "2a", 0, 0, 0], ["U", "2d", 0, 0.5, 0.5], ["Se", "4i", 0.1228, 0, 0.3871], ["Se", "4i", 0.3773, 0, 0.136]], "relaxed_in": "r²SCAN+rVV10", "starting_structure": "a calculated one from the Alexandria database"}, "ground_state": {"method": "r²SCAN+rVV10", "program": "our DFT code", "energy_above_hull_meV_per_atom": 65}, "notes_on_the_results": {"notes": ["By their coarse meshes of k-points, the list's energies can be several meV off.", "Spins are opposed in all of the U–U pairs at 4.14 Å. The spins form alternating (110) layers, 3.9 Å apart.", "This is the lowest state found from 11 collinear starts. The list's distances and energies, per U, are from rougher runs with fewer k-points, on the structure relaxed from parallel spins. With the two compared states relaxed and with the full k-points, this state lies 12.6 meV per U below parallel spins. The list leaves out further states, from −1.3 up.", "The ground state's band edges weren't searched for again with spin–orbit coupling, so its gap with that may be too wide."]}}